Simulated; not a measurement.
{"material": "amorphous Ti₈₈Mg₁₂ oxide", "nominal_atomic_percent": {"Mg": 4.17, "O": 65.28, "Ti": 30.56}, "how_its_cells_were_made": "The learned potential PET-MAD-S 1.6 cooled 6 melts of about 99 atoms (starting temperature 2900 to 3300 K) at 64 to 72 K/ps, with its pressure corrected to DFT's, to 45% of their starting temperature, and then to 300 K in a few ps. VASP, in r²SCAN+rVV10 without spin, then relaxed each glass's atoms and volume at 0 K. Springs kept the hot anions from pairing. So fast a quench leaves more disorder than a real glass has, and the composition may really crystallise or unmix.", "cell": "Number 3 of 6. One cell's values scatter about the glass's.", "atoms_in_the_cell": {"Mg": 4, "O": 64, "Ti": 30}, "structure": {"method": "A learned potential's quench, last relaxed in r²SCAN+rVV10 by our DFT code.", "cubic_cell_side_angstrom": 10.257, "positions_angstrom": {"Mg": [[5.25, 4.51, 7.8], [7.05, 1.6, 1.4], [4.11, 1.34, 2.85], [8.02, 4.51, 6.52]], "O": [[8.92, 3.63, 8.26], [7.06, 7.51, 4.56], [1.17, 3.75, 6.01], [8.14, 8.48, 6.6], [7.32, 7.01, 9.89], [6.82, 5.79, 7.46], [0.14, 8.73, 5.9], [3.63, 3.4, 8.65], [8.35, 0.04, 1.42], [2.58, 0.37, 3.87], [2.0, 5.82, 4.17], [7.06, 5.45, 2.4], [1.81, 0.72, 6.74], [7.49, 1.07, 4.58], [4.66, 8.12, 3.31], [3.86, 9.83, 7.81], [0.15, 1.11, 4.98], [0.9, 5.01, 8.92], [9.64, 6.38, 3.39], [5.66, 4.45, 9.76], [5.81, 8.38, 7.85], [4.86, 5.31, 3.76], [5.46, 2.89, 1.66], [0.08, 1.28, 2.55], [2.14, 0.74, 9.61], [7.16, 4.31, 4.75], [4.61, 1.37, 9.46], [1.13, 8.81, 8.34], [3.26, 5.97, 8.68], [3.8, 8.36, 10.04], [8.42, 9.17, 9.06], [0.93, 8.62, 3.36], [2.89, 2.21, 1.46], [3.78, 4.49, 6.36], [1.47, 7.21, 10.21], [6.16, 9.52, 0.11], [4.67, 6.98, 5.93], [2.55, 7.24, 2.06], [5.5, 9.87, 5.3], [9.45, 0.88, 7.67], [2.88, 8.66, 5.3], [4.2, 1.78, 6.6], [1.5, 2.67, 8.06], [9.47, 7.06, 8.19], [5.1, 6.7, 1.11], [7.4, 1.83, 9.75], [6.83, 8.2, 2.14], [8.99, 2.82, 5.89], [6.62, 0.64, 7.45], [6.54, 3.06, 7.06], [0.17, 2.58, 0.22], [9.52, 8.01, 1.31], [10.01, 3.87, 3.77], [5.86, 0.27, 2.57], [0.23, 5.22, 1.38], [5.17, 2.43, 4.26], [8.3, 4.58, 0.54], [3.54, 9.76, 1.78], [3.31, 4.69, 0.82], [1.61, 6.1, 6.7], [0.99, 9.79, 1.0], [7.95, 2.95, 2.68], [8.72, 9.21, 3.81], [9.29, 5.99, 5.79]], "Ti": [[9.03, 2.18, 4.17], [8.96, 7.73, 5.05], [9.6, 9.25, 7.65], [3.31, 6.4, 0.18], [4.5, 8.74, 6.35], [0.71, 6.94, 1.97], [6.63, 5.54, 0.48], [0.95, 6.84, 8.3], [2.27, 4.4, 7.64], [7.97, 8.72, 0.55], [2.13, 9.17, 9.9], [6.16, 3.79, 3.47], [2.86, 8.79, 3.24], [3.13, 1.55, 8.13], [7.84, 2.0, 8.14], [5.02, 8.7, 1.34], [9.0, 4.77, 2.46], [6.02, 6.83, 3.29], [1.31, 1.45, 1.03], [9.81, 4.1, 9.79], [4.22, 3.21, 0.34], [6.8, 9.7, 3.86], [9.88, 9.76, 2.4], [5.51, 10.16, 8.73], [7.36, 7.36, 8.0], [0.36, 2.1, 6.65], [3.63, 5.75, 5.12], [0.54, 5.2, 5.01], [1.5, 10.03, 5.26], [5.8, 1.71, 5.91]]}}, "density": {"method": "The volume that VASP's r²SCAN+rVV10 gave after the learned potential's quench.", "known_error": "It was 4% from the measured density (root mean square) in 45 oxide glasses and dense films.", "g_per_cm3": 3.94}, "thermal_conductivity": {"method": "Calculated by the harmonic theory of Allen and Feldman, in r²SCAN+rVV10 without spin, by our plane-wave PAW DFT code. That relaxed the cell's atoms again at its volume, to 0.003 eV/Å, and found its force constants by perturbation theory, at 500 eV and Γ. They were interpolated to 4×4×4 wavevectors, with the long-ranged forces of the Born charges. A mode's diffusivity sums its couplings to the others by the heat flux, and we gave that sum's delta function a Gaussian's standard deviation of 1.3 meV, which is four spacings of the lower half of the modes. The modes have Bose–Einstein statistics, and the structure is frozen at every temperature. Anharmonicity, the long free paths of sound waves, any electrons' heat and a film's interfaces are left out.", "known_error": "It usually reads low, and it failed its check on films. For about 55 bulk oxide glasses at room temperature, it gave a median 0.8 of the measured value, and 0.65 to 1.1 for eight in ten. About a quarter of those were measured as diffusivities, which we multiplied by our own heat capacities. For 19 oxide and nitride films the median was 0.8 too, but that range was 0.5 to 1.6, and it predicted the changes between one laboratory's films no better than assuming none. In–Zn and In–Ga–Zn oxides read 0.45 to 0.75, and no oxide of Hf or Zr could be checked. Other temperatures are nearly unchecked, and the cold values can be much lower still, as Si₃N₄'s was at 100 K.", "at_300_k_w_per_m_k": 1.27, "along_x_y_and_z_at_300_k_w_per_m_k": [1.36, 1.22, 1.23], "by_temperature_w_per_m_k": {"100 K": 0.563, "150 K": 0.834, "200 K": 1.03, "250 K": 1.17, "300 K": 1.27, "400 K": 1.39, "500 K": 1.46, "600 K": 1.5}}, "dielectric_response": {"method": "Perturbation theory in r²SCAN+rVV10 by our DFT code, on a shifted 2×2×2 mesh, with the ions' part from the harmonic modes at Γ. One soft mode can dominate that part in a cell.", "known_error": "These weren't themselves checked against measurements. In 356 oxide cells both constants were a median 2% above those of a method in VASP, whose static constant erred by about 25% against measured oxides. That one was 1.6 to 1.8 times too high for five of nine films with much La or Zr, and only 0.4 to 0.6 of the four highest measured constants, those of Nb₂O₅, SrTa₂O₆, LaLuO₃ and a bismuth borate.", "electronic_dielectric_constant": 5.42, "static_dielectric_constant": 28.4, "mean_born_charges_e": {"Mg": 2.48, "O": -2.57, "Ti": 5.15}}, "run_times": ["r²SCAN+rVV10 relaxation, perturbation theory with a field and Allen–Feldman sums in our DFT code (98 atoms): 347 s on 16 vCPUs (AMD EPYC)."]}